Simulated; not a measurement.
{"formula": "Mg3Rh2AuIn3", "space_group": "P-62m", "property": "relaxed structure and formation energy", "method": {"name": "r²SCAN", "program": "dft", "known_error": "On alloys and other crystals with few anions or none in our tests, it missed measured formation enthalpies by 0.05 eV per atom and volumes by 1.5% on average. Its competing phases and elements may have used any of our builds. Put on one zero, their energies agreed within 0.13 meV per atom in nine of ten, but about one magnetic run in fifty ended in another state."}, "notes": ["A learned potential took the relaxation's first steps, and DFT finished it. No distortion of lower symmetry was looked for, except any that an order of spins or orbitals brings, so the crystal may be unstable against one.", "The values with spin–orbit coupling rest on a further run, with no atom moved. All the others leave it out.", "The hull is built from a list of measured and predicted phases of these elements, in the same method. Most of those were relaxed by a learned potential and then loosely by DFT, which in a few left the potential's cell as it was.", "In our tests the cohesive energies of 22 transition metals missed by 0.4 eV per atom on average, and a compound carries its elements' errors in proportion.", "The states at the Fermi level are averaged over about 0.1 eV.", "The formation energy is relative to hcp Mg, fcc Rh, fcc Au and tetragonal In.", "Our list of phases has no other structure of this formula, so none was compared."], "structure": {"cell": {"a": 7.624, "c": 3.228}, "sites": [["Mg", "3f", 0.2853, 0, 0], ["Rh", "2c", "1/3", "2/3", 0], ["Au", "1b", 0, 0, 0.5], ["In", "3g", 0.6133, 0, 0.5]], "relaxed_in": "r²SCAN", "before_relaxation": {"source": "a calculated one from the Alexandria database", "space_group": "P-62m", "cell": {"a": 7.666, "c": 3.286}, "sites": [["Mg", "3f", 0.2845, 0, 0], ["Rh", "2c", "1/3", "2/3", 0], ["Au", "1b", 0, 0, 0.5], ["In", "3g", 0.6128, 0, 0.5]]}}, "values": {"formation_energy_eV_per_atom": -0.44, "energy_above_hull_meV_per_atom": 58, "cohesive_energy_eV_per_atom": 3.4, "band_gap_eV": 0.0, "states_at_fermi_level_per_eV_per_atom": 0.44, "unenhanced_sommerfeld_coefficient_mJ_per_K2_per_mol_of_atoms": 1.03, "density_g_per_cm3": 8.38, "volume_Å3_per_atom": 18.06, "magnetic_order": "none", "formation_energy_with_spin_orbit_eV_per_atom": -0.45, "band_gap_with_spin_orbit_eV": 0.0, "states_at_fermi_level_with_spin_orbit_per_eV_per_atom": 0.42, "dimensions_of_bonding": 3, "is_polar": false, "nearest_neighbours_Å": {"Mg–Au": 2.71, "Mg–Rh": 2.74, "Rh–In": 2.86}, "neighbours": {"Mg": "2 Au at 2.71 Å, 2 Rh at 2.74 Å, 6 In (2 at 2.98 and 4 at 3.10 Å) and 2 Mg at 3.23 Å [anticuboctahedron]", "Rh": "3 Mg at 2.74 Å, 6 In at 2.86 Å and 2 Rh at 3.23 Å", "Au": "6 Mg at 2.71 Å and 3 In at 2.95 Å", "In": "4 Rh at 2.86 Å, 1 Au at 2.95 Å, 6 Mg (2 at 2.98 and 4 at 3.10 Å) and 2 In at 3.23 Å"}, "shortest_distances_of_other_pairs_Å": {"Au–Au": 3.23}, "lowest_mixture_of_other_formulas": [{"formula": "MgRhIn", "space_group": "P4_2/mmc", "share_of_atoms": 0.5, "formation_energy_eV_per_atom": -0.513, "structure_is_from": "Alexandria"}, {"formula": "Mg5Au3", "space_group": "I4/mcm", "share_of_atoms": 0.222, "formation_energy_eV_per_atom": -0.542, "structure_is_from": "Alexandria"}, {"formula": "RhIn3", "space_group": "P4_2/mnm", "share_of_atoms": 0.222, "formation_energy_eV_per_atom": -0.392, "structure_is_from": "the Materials Project"}, {"formula": "MgAu", "space_group": "Pm-3m", "share_of_atoms": 0.056, "formation_energy_eV_per_atom": -0.61, "structure_is_from": "the Materials Project"}], "energy_above_that_mixture_meV_per_atom": 58}, "notes_on_the_results": {"notes": ["No lower state came from starting with parallel or opposed spins."]}, "run_times": {"relaxation_and_ground_state": ["The learned potential PET-MAD, first guess at the structure, which DFT may not use (9 atoms): 13 s on 4 vCPUs (AMD EPYC).", "r²SCAN single point, 11 runs: from 10 s (9 atoms, 275 k-points, light settings) to 44 s (18 atoms, 150 k-points, spin-polarised, light settings) on 4 vCPUs (AMD EPYC), summing to 3.9 min.", "r²SCAN single point (18 atoms, 198 k-points, spin-polarised, light settings): 26 s on 16 vCPUs (AMD EPYC).", "r²SCAN relaxation (9 atoms, 300 k-points, 4 steps): 23 s on 4 vCPUs (AMD EPYC).", "r²SCAN relaxation (9 atoms, 735 k-points, 4 steps): 12 s on 16 vCPUs (AMD EPYC).", "r²SCAN single point with band energies (9 atoms, 300 k-points, bands at 144 k-points): 8 s on 16 vCPUs (AMD EPYC).", "r²SCAN single point with density of states (9 atoms, 144 k-points, 1,152-point k-mesh for the density of states): 24 s on 4 vCPUs (AMD EPYC).", "r²SCAN+SOC single point with density of states (9 atoms, 144 k-points, 1,152-point k-mesh for the density of states): 24 s on 16 vCPUs (AMD EPYC).", "Together these used 38 vCPU-minutes."]}}